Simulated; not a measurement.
{"formula": "NaWF6", "space_group": "C2/m", "property": "orbital make-up of the electronic states", "method": {"name": "r²SCAN+U (U = 3 eV on W), with Löwdin's projections of the states", "program": "our DFT code", "known_error": "In our tests on eleven compounds of Cr to Ni, VASP's U, which acts on other orbitals than our DFT code's, gave the d states 1 to 9 points more of the valence edge, in one made the lowest empty state another band's, and moved the d states' centre up by up to 0.4 eV and the anion's p down by up to 0.6 in the five where those were compared, while another choice of orbitals often changes a share by 10 to 60% of itself."}, "notes": ["Our DFT code projects the states on free atoms' orbitals, made orthogonal by Löwdin's method, and our own script averages over energy, so counts and shares are approximate.", "A shell's centre is the mean energy of the middle 80% of its filled states, over all its element's atoms, and its marks are the means around their 10% and 90% points. Its count includes its share of the bonds, so a formally empty shell has one too.", "What a shell has below the lowest energy that is counted, as in the 2s bands of N, O and F, is left out, so its count can be short.", "Energies are from the valence-band top, and states are counted down to −12 eV. A shell may have gaps between its marks, so its centre is a mean and needn't be a level. Weight in a distant band can pull a mark far out, and the centre too.", "The U lowers the filled states of the shell that it acts on and raises the empty ones, so these figures depend on its size.", "The shares of the highest filled and the lowest empty state are means over any states that are degenerate with them. Those within 0.3 eV can differ, since a flatter band nearby can outweigh that state.", "The rest of the states lies in shells that aren't named, such as most elements' outer s, or in no orbital, as between the atoms. Most metals' empty p shells aren't projected on, so their neighbours' counts and shares take in part of that weight.", "These states are calculated without spin–orbit coupling, which would split W 5d.", "The remaining notes are on the crystal's structure and ground state.", "The gap in r²SCAN+U may be too narrow, but a U on Mo or W can also open a gap in a crystal that is really a metal.", "The magnetic orders were compared without spin–orbit coupling, which is strong on W, and can change which is lowest.", "r²SCAN+U can choose the wrong magnetic order, or give one to a crystal that really has none.", "A U can give moments to a compound with one d electron that really has none, as it does the metal SrVO₃, and VO₂, whose ions really pair.", "With a U, an order of the d orbitals can distort a crystal far more than it really does."], "caution": "The crystal's structure or ground state is in some doubt; see the notes after the results.", "values": {"filled_shells": {"W 5d": {"electrons_per_atom": 2.9, "centre_eV": -5.86, "lower_mark_eV": -7.5, "upper_mark_eV": 0.0}, "F 2p": {"electrons_per_atom": 5.5, "centre_eV": -5.1, "lower_mark_eV": -7.1, "upper_mark_eV": -4.0}}, "shares_within_0.3_eV_of_the_valence_band_top_percent": {"W 5d": 57, "F 2p": 40, "the rest": 3}, "shares_within_0.3_eV_of_the_conduction_band_bottom_percent": {"W 5d": 71, "F 2p": 24, "the rest": 4}, "shares_of_the_highest_filled_state_percent": {"W 5d": 57, "F 2p": 40, "the rest": 2}, "shares_of_the_lowest_empty_state_percent": {"W 5d": 71, "F 2p": 24, "the rest": 5}, "other_spins_edge_below_the_valence_band_top_eV": 3.83, "other_spins_edge_above_the_conduction_band_bottom_eV": 0.48, "top_and_bottom_have_opposite_spins": false}, "structure": {"cell": {"a": 9.595, "b": 6, "c": 5.571, "beta": 122.66}, "sites": [["Na", "2a", 0, 0, 0], ["W", "2d", 0, 0.5, 0.5], ["F", "4i", 0.2698, 0, 0.362], ["F", "8j", 0.0479, 0.2701, 0.7679]], "relaxed_in": "r²SCAN+U (U = 3 eV on W)", "starting_structure": "a calculated one, made by putting other elements into a structure from the Materials Project or the Crystallography Open Database and relaxing it with the learned potential PET-OMat"}, "ground_state": {"method": "r²SCAN+U", "program": "our DFT code", "energy_above_hull_meV_per_atom": 0, "magnetic_order": "ferromagnetic", "kind_of_order_is_decided_in_this_method": false}, "notes_on_the_results": {"notes": ["The remaining notes are on the crystal's structure and ground state.", "The crystal's relaxation moved far from the starting structure.", "The crystal's relaxation began in space group Fm-3m with 8 atoms in the primitive cell, and didn't keep that symmetry.", "The magnetic order is undecided, since the lowest states are too close to rank with confidence.", "The electrons with a U may settle in several states, and this is the lowest that a search found in this cell."]}, "run_times": {"this_property": ["Our DFT code, r²SCAN+U single point with density of states (8 atoms, 150 k-points, 12×12×12 k-mesh for the density of states, spin-polarised): 25 s on 16 vCPUs (AMD EPYC)."]}}